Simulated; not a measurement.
{"formula": "Ba6Pt2AsI3", "space_group": "C2/m", "property": "electric field gradients and quadrupole couplings", "method": {"name": "r²SCAN+rVV10", "program": "dft", "known_error": "In our tests on 74 crystals, none a known magnet or with a U, 83 quadrupole couplings lay typically 10% from the measured ones, but small ones can be far off, and in four salts with nearly degenerate d orbitals Fe's Mössbauer splittings were mostly 1.6 to 3 times too large."}, "notes": ["The gradients are for atoms at rest. Vzz is the tensor's principal value of largest size. A coupling is the size of eQVzz/h, for the isotope's tabulated quadrupole moment Q (Stone, IAEA, INDC(NDS)-0833, 2021). A site's number counts its element's sites in the structure's order.", "Spin–orbit coupling is left out, which can move the gradients at and beside Pt and I. In our tests it moved some heavy elements' by next to nothing, and Bi's in Bi₂Se₃ by over half.", "The gradients are those of the magnetic state, whose order, uneven filling of the orbitals or slight distortion can give a site a gradient or an asymmetry that the structure's symmetry forbids. Where it makes a site's atoms differ, the largest is given. An NQR line leaves out the hyperfine field of that order, which would split it."], "caution": "Some of these results are doubtful; see the notes after them.", "structure": {"cell": {"a": 8.036, "b": 13.928, "c": 8.818, "beta": 107.86}, "sites": [["Ba", "4i", 0.2732, 0, 0.7977], ["Ba", "8j", 0.2376, 0.1703, 0.2038], ["Pt", "4g", 0, 0.3329, 0], ["As", "2a", 0, 0, 0], ["I", "2d", 0, 0.5, 0.5], ["I", "4h", 0, 0.1631, 0.5]], "relaxed_in": "r²SCAN+rVV10", "starting_structure": "a calculated one from the Alexandria database"}, "values": {"sites": {"Ba1": {"Vzz_1e21_V_per_m2": -5.67, "asymmetry": 0.15, "isotope": "137Ba", "quadrupole_coupling_size_MHz": 32.4, "highest_NQR_line_MHz": 16.2}, "Ba2": {"Vzz_1e21_V_per_m2": -5.54, "asymmetry": 0.17, "isotope": "137Ba", "quadrupole_coupling_size_MHz": 31.6, "highest_NQR_line_MHz": 15.9}, "Pt": {"Vzz_1e21_V_per_m2": null}, "As": {"Vzz_1e21_V_per_m2": 1.75, "asymmetry": 0.05, "isotope": "75As", "quadrupole_coupling_size_MHz": 13.2, "highest_NQR_line_MHz": 6.59}, "I1": {"Vzz_1e21_V_per_m2": -3.22, "asymmetry": 0.95, "Vzz_axis": "at 36° to its shortest bond (to Ba)", "isotope": "127I", "quadrupole_coupling_size_MHz": 53.6, "highest_NQR_line_MHz": 14.3}, "I2": {"Vzz_1e21_V_per_m2": 3.26, "asymmetry": 0.5, "Vzz_axis": "at 49° to its shortest bond (to Ba)", "isotope": "127I", "quadrupole_coupling_size_MHz": 54.2, "highest_NQR_line_MHz": 15.6}}}, "ground_state": {"method": "r²SCAN+rVV10", "program": "dft", "energy_above_hull_meV_per_atom": 36, "magnetic_order": "ferromagnetic", "kind_of_order_is_decided_in_this_method": false}, "notes_on_the_results": {"notes": ["In 10²¹ V/m², Vzz comes out as −17.8 (asymmetry 0.05) at Pt. That isn't given as a value, since it's what is left of large parts that cancel, on which our codes have disagreed.", "By Löwdin's projections, I1's p orbital along the axis of Vzz holds 1.79 electrons, and the two across it 1.76 each on average; I2's p orbital along the axis of Vzz holds 1.74 electrons, and the two across it 1.79 each on average. These counts move charge from anions to cations, so they compare only between sites with like neighbours, and to about 0.03 electron. In our tests an imbalance of under 0.2 electron followed the gradient poorly.", "At Ba1, Ba2 and As, a coarser mesh of k-points may change the gradient by up to a quarter, or by 0.04 × 10²¹ V/m² where it is small.", "Where the asymmetry is near 1, Vzz's sign and axis say little.", "The remaining notes are on the crystal's structure and ground state.", "DFT often gives a metal weak moments that the real one lacks, so this one's may not be real."]}, "run_times": {"this_property": ["r²SCAN+rVV10 single point with electric field gradients, 2 runs (12 atoms, spin-polarised): 2.3 min (448 k-points) and 2.4 min (192 k-points) on 16 vCPUs.", "r²SCAN+rVV10 single point (12 atoms, 192 k-points, spin-polarised): 2.3 min on 16 vCPUs (Intel Xeon).", "Together these used 1.9 vCPU-hours."]}}